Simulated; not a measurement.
{"formula": "BaPd(PO4)2", "space_group": "C2/m", "property": "point defect", "of": {"defect": "Pd vacancy"}, "method": {"name": "HSE06 supercell at one k-point, with the atoms held where r²SCAN left them after a search in PBEsol, and corrected for its size", "program": "VASP 6.6.1, with our DFT code for the band gap and the permittivities, and pydefect 0.10.1 for the correction"}, "notes": ["Charges from +2 to −4 were calculated, in a supercell of 96 atoms whose images lie 10.6 Å apart. There, at one mean-value k-point, away from Γ, VASP relaxed 49 defect structures with PBEsol, and then, with r²SCAN, the best at each charge that the defect held. A relaxation stops, often at its first step in the second functional, once it is predicted to gain under 4 meV more in the first or 8 meV in the second, and that gain is counted. One that runs out of steps may have up to 50 meV left. The size correction (after Kumagai and Oba) uses a static permittivity of 7.2 to 12.8 by axis.", "VASP then ran HSE06 on six of the defect's structures and on the perfect cell, with the atoms held. Those are the states that were stable in r²SCAN or might become so, and the hybrid hasn't tested any other charge. The valence-band top is the perfect cell's highest level, moved by r²SCAN's step from its k-point to the true top, and the gap of 2.6 eV is HSE06's by our DFT code.", "The remaining notes are on the crystal's structure and ground state.", "In our tests on compounds of Rh, Ir, Pd, Pt or Au with oxygen or a halogen, the gap in r²SCAN was typically 30 to 50% narrower than HSE06's, which may itself be too wide."], "caution": "Some of these results are doubtful; see the notes after them.", "values": {"stable_charges": null, "transition_levels": null}, "structure": {"cell": {"a": 7.972, "b": 5.216, "c": 7.779, "beta": 95.59}, "sites": [["Ba", "2a", 0, 0, 0], ["Pd", "2c", 0, 0, 0.5], ["P", "4i", 0.3747, 0, 0.6963], ["O", "4i", 0.2471, 0, 0.5371], ["O", "4i", 0.3152, 0, 0.8753], ["O", "8j", 0.0098, 0.2577, 0.3118]], "relaxed_in": "r²SCAN", "starting_structure": "a calculated one from the Open Quantum Materials Database"}, "ground_state": {"method": "r²SCAN", "program": "our DFT code", "energy_above_hull_meV_per_atom": 2, "magnetic_order": "none"}, "notes_on_the_results": {"notes": ["Its levels in HSE06 aren't settled, since not every run finished soundly.", "Counting from the valence-band top, the study from r²SCAN's energies, in the same gap, has (0/−2) at 1.58 eV; (−2/−3) at 2.50 eV. Not all of that study's levels are settled.", "These further numbers aren't settled. By HSE06's own states, at +1, 0, −2 and −4, (0/−2) lies 0.99 eV below the conduction-band bottom, and (−2/−4) lies 0.11 eV below the conduction-band bottom."], "on_the_method": {"known_error": "This sort of defect wasn't checked systematically, but donors' levels deeper than 0.1 eV were 0.3 eV from measured ones on average, and anion vacancies' 0.5 eV."}}, "run_times": {"this_property": ["Our DFT code, r²SCAN single point (12 atoms, 64 k-points): 9 s on 4 vCPUs (Intel Xeon).", "Our DFT code, HSE06 single point with band energies (12 atoms, 108 k-points, bands at 9 k-points): 4.3 min on 16 vCPUs (Intel Xeon).", "Our DFT code, r²SCAN single point with band energies (12 atoms, 108 k-points, bands at 4 k-points): 15 s on 4 vCPUs (Intel Xeon).", "Our DFT code, r²SCAN DFPT Γ-point phonons, permittivity and Born charges with their ground state (12 atoms, 96 k-points, further k-points of its own for the field's response): 31 s on 16 vCPUs (Intel Xeon).", "pydefect, finite-size charge corrections, 51 runs: 2 to 6 s each on 4 vCPUs, summing to 2.4 min.", "Its runs, timed or not, include those on the perfect crystal, and the semilocal search for the defect's structures."]}}